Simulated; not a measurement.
{"formula": "Cs3AcNb2O8", "space_group": "P-3m1", "property": "effective masses", "method": {"name": "r²SCAN without spin–orbit coupling or phonons, as the bare bands' conductivity masses, averaged over each edge's carriers at 300 K", "program": "The DFT code and BoltzTraP2 26.3.1"}, "notes": ["A carrier's mass is the harmonic mean over directions.", "The distance to the next band is the least at one k-point, among the states within 0.1 eV of the edge.", "The remaining notes are on the crystal's structure and ground state.", "In a wide-gap oxide of Ti, V, Nb, Ta, Mo or W, the gap in r²SCAN is typically 0 to 15% below the measured edge of absorption, by our tests."], "caution": "Some of these results are doubtful; see the notes after them.", "values": {"electron_mass_mₑ": 1.0, "electron_masses_by_direction_mₑ": {"in the ab plane": 0.85, "along c": 1.5}, "electron_density_of_states_mass_mₑ": 1.6, "effective_density_of_conduction_states_at_300_K_per_cm3": 5.1e+19, "conduction_bottom_at": "Γ", "distance_to_the_next_conduction_band_eV": 0.0, "hole_mass_mₑ": 7.4, "hole_masses_by_direction_mₑ": {"in the ab plane": 13, "along c": 4.0}, "hole_density_of_states_mass_mₑ": 13, "effective_density_of_valence_states_at_300_K_per_cm3": 1.2e+21, "valence_top_at": "M", "distance_to_the_next_valence_band_eV": 0.0}, "structure": {"cell": {"a": 6.539, "c": 8.428}, "sites": [["Cs", "1a", 0, 0, 0], ["Cs", "2d", "1/3", "2/3", 0.2991], ["Ac", "1b", 0, 0, 0.5], ["Nb", "2d", "1/3", "2/3", 0.7524], ["O", "2d", "1/3", "2/3", 0.9651], ["O", "6i", 0.1776, 0.8224, 0.6767]], "relaxed_in": "r²SCAN", "starting_structure": "a calculated one from the Alexandria database"}, "ground_state": {"method": "r²SCAN", "program": "dft", "energy_above_hull_meV_per_atom": 10, "magnetic_order": "none"}, "notes_on_the_results": {"notes": ["Two bands meet at the conduction bottom, to within 5 meV."], "on_the_method": {"known_error": "We have no test on bands as narrow as its holes', whose masses depend strongly on the functional, and whose real carriers often hop as small polarons, while in our tests the electrons' masses of 12 semiconductors were 8% off HSE06's."}}, "run_times": {"this_property": ["r²SCAN single point with band energies (14 atoms, 36 k-points, bands at 31 k-points): 12 s on 4 vCPUs (AMD EPYC).", "r²SCAN single point with band energies, 4 runs (14 atoms, 36 k-points): from 12 s (bands at 67 k-points) to 45 s (bands at 320 k-points) on 16 vCPUs, summing to 1.7 min.", "BoltzTraP2, band interpolation and Boltzmann transport (14 atoms, 13 bands, 256 irreducible k-points): 4 s on 4 vCPUs (AMD EPYC).", "Together these used 28 vCPU-minutes."]}}